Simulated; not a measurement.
{"fragment": "PtCl2(CO)2", "formula": "PtC2O2Cl2", "face": "PtSi(011)", "about": "Part of a network of reactions for the thermal atomic layer deposition of PtSi on itself. The slab was cut from the crystal at rev-vdW-DF2's lattice (a = 5.657, b = 3.626, c = 5.967 Å), and is 8.2 Å thick, with its lowest 50% of atoms held and Si outermost. In rev-vdW-DF2 it had the lowest surface energy of 37 endings of 9 low-index faces that aren't polar, each in its smallest cell, at chemical potentials midway between those of the film's equilibria with its two neighbouring solids. In rev-vdW-DF2's tests of this slab with Cl, CO and an adatom, a finer k-mesh than the energies' moved an energy of adsorption by up to 0.02 eV (1.4%), and more held layers by 0.11 eV (9.7%), where the percentages are of those energies' mean size.", "method": "Plane-wave PAW DFT. rev-vdW-DF2 made the structures and vibrations, from starts that learned potentials proposed, and r²SCAN+rVV10, optB88-vdW and RPBE are single points on those structures. optB88-vdW is close kin to rev-vdW-DF2, so their agreement shows little, and RPBE has no dispersion, so it binds large fragments too weakly. A star marks what is adsorbed. Each fragment is alone in its cell on a clean face, where a film that grows is crowded and rough. Energies are electronic, with no zero-point energy unless they say so. The slab is Pt48Si48, with its lowest 48 atoms held, in a cell of 1.58 nm² by 25 Å, with a dipole correction. Its k-mesh is 2×2 shifted for structures and 2×2 shifted for energies, which are extrapolated from a Gaussian smearing of 0.2 eV. Each energy had a search for lower electronic states. rev-vdW-DF2's also tested for a magnet, and the other methods have spin only where it found one. Free molecules and solids were relaxed in rev-vdW-DF2 too, in cells and meshes of their own, and each method has one cutoff for them and the slab. Atoms count as bonded within 1.22 times the sum of their covalent radii plus 0.1 Å, and hollows of different stacking aren't told apart. Wavenumbers are with the slab held still, so by the reduced mass the stretch of a bond to one of its atoms is too low, by up to about half where that atom is much the lighter.", "search": "The learned potential PET-MAD relaxed 112 starts, which were made by bringing the free molecule down onto the face, and as that could put its centre on the slab, 72 more that were docked. It then tried 96 changes to the lowest. Another learned potential relaxed 144 more starts. DFT relaxed 5 of the proposed structures.", "known_errors": ["Against 9 binding energies of H, O and small molecules on Ru, Rh and Ir, derived from measurements, the mean absolute error was 0.33 eV (29% of the mean size) in rev-vdW-DF2, 0.49 (43%) in r²SCAN+rVV10, 0.33 (29%) in optB88-vdW and 0.29 (25%) in RPBE. In rev-vdW-DF2, all of them were too strong. RPBE's error is mostly that of NH₃ and two alkanes, which it binds too weakly or not at all. In rev-vdW-DF2, 7 differences between them of over 0.2 eV (0.61 on average) were 25% off, and 100% had the right sign. So rev-vdW-DF2 missed our pass mark (0.2 eV and 25%, with differences under 50% off and 85% right in sign). Trends between faces are barely tested. No measured case had a halogen, a precursor or a large ligand, or was on Mo or a compound.", "In all 26 whole reactions that were checked against tabulated enthalpies (of metal halides, carbonyls and RuO₄), all four methods put the way from the gaseous precursor to the film too far uphill, by a mean 1.6 to 1.9 eV a molecule (47% to 57% of the mean size). Their spread doesn't show this error, and how it's shared among the steps is unknown.", "A random 75 early fragments were searched again, about three times as hard and from another seed. In rev-vdW-DF2 that found a state over 0.1 eV lower (3% of a mean formation energy) in 6 of them, by at most 0.8 eV. The larger ones among them had had about 50 to 65 starts on PET-MAD, where later ones have 112."], "first_starts_that_became_something_else_on_PET-MAD": {"Pt(CO)2* + 2 Cl*": 52, "PtCl(CO)2* + Cl*": 45}, "adsorption_energy_eV": {"reaction": "PtCl2(CO)2(g) → PtCl2(CO)2*", "rev-vdW-DF2": -1.77, "r²SCAN+rVV10": -2.07, "optB88-vdW": -1.81, "RPBE": -0.18, "range": "1.89 eV, 130% of their mean size (0.30 eV without RPBE)", "signs": "agree"}, "formation_energy_eV": {"reaction": "Pt(solid) + 2 CH4(g) + 2 H2O(g) + 2 HCl(g) → PtCl2(CO)2* + 7 H2(g)", "rev-vdW-DF2": 2.6, "r²SCAN+rVV10": 2.9, "optB88-vdW": 2.29, "RPBE": 4.01, "range": "1.72 eV, 58% of their mean size (0.61 eV without RPBE)", "signs": "agree"}, "desorption": {"about": "Whole, by detailed balance with an ideal gas, assuming that every collision sticks with no barrier, on 15 sites a nm². It may react sooner. The adsorbate's atoms vibrate harmonically on a rigid slab, with imaginary modes and those under 50 cm⁻¹ raised to that, which understates the entropy of what is loosely bound.", "°C": [200, 300, 400], "rev-vdW-DF2_zero_point_change_on_adsorbing_eV": -0.02, "free_energy_of_adsorption_at_10_Pa_eV": {"rev-vdW-DF2": [-0.46, -0.19, 0.07], "r²SCAN+rVV10": [-0.76, -0.49, -0.23], "optB88-vdW": [-0.5, -0.24, 0.03]}, "log10_rate_constant_per_s": {"rev-vdW-DF2": [-1.2, 1.9, 4.1], "r²SCAN+rVV10": [-4.4, -0.7, 1.8], "optB88-vdW": [-1.7, 1.5, 3.8], "range": [3.2, 2.6, 2.3]}, "unbound_at_this_structure_or_too_weakly_bound_for_a_rate_in": ["RPBE"]}, "in_rev-vdW-DF2": {"bonded": "Pt to 1 Pt and 1 Si; C to 1 Si; Cl to 1 Pt (×2)", "bonds_to_the_slab_Å": {"Pt1–Si(s)": [2.43], "Pt1–Pt(s)": [2.78], "C2–Si(s)": [1.93], "Cl6–Pt(s)": [2.7], "Cl7–Pt(s)": [2.66]}, "own_bonds_Å": {"Pt1–C2": 2.09, "C2–O3": 1.19, "Pt1–C4": 1.9, "C4–O5": 1.14, "Pt1–Cl6": 2.6, "Pt1–Cl7": 2.65}, "bader_charge_e": -1.35, "bader_charges_e": {"Pt1": 0.19, "C2": 0.43, "O3": -1.05, "C4": 1.09, "O5": -1.07, "Cl6": -0.46, "Cl7": -0.48}, "work_function_eV": {"clean": 5.07, "with_it": 5.38}, "d_band_centre_of_the_bonded_atoms_when_clean_eV": -3.44, "largest_move_of_a_slab_atom_Å": 0.17, "wavenumbers_cm-1": "39 42 50 65 74 86 92 109 136 151 163 174 239 334 390 423 439 462 613 1770 2069", "structure_Å": "Pt1 0.00 0.00 1.58; C2 -1.62 -1.32 1.70; O3 -2.10 -1.67 2.73; C4 -0.25 0.72 3.32; O5 -0.43 1.25 4.32; Cl6 1.38 -2.20 1.69; Cl7 2.26 1.39 1.55; Pt(s) -0.06 -0.47 -1.16; Si(s) -0.92 1.57 -0.03; Si(s) -2.01 -1.70 -0.15; Pt(s) 2.07 -2.57 -0.90; Pt(s) 1.47 1.95 -0.93"}, "doubts": ["Some of these results are doubtful; see the notes after them."], "notes_on_the_results": {"doubts": ["It has a pose 0.34 eV lower in rev-vdW-DF2 that counts as broken, though its Pt–Cl distance is only 2.81 Å, so its energy depends on where a bond is taken to end.", "In DFT 4 of its 5 starts didn't stay whole, and the lowest of those became Pt(CO)2* + 2 Cl*, so this minimum may be a high and short-lived one, whose energy is no guide to how strongly the face binds it."]}, "run_times": ["a search for a fragment's poses with the learned potential PET-MAD (103 atoms): 3,797 s on 16 vCPUs (Intel Xeon).", "relaxations with a learned potential, and not DFT (103 atoms): 35 s on one shared H100.", "rev-vdW-DF2 relaxation of a slab, 6 runs (96 to 103 atoms): 43 to 1,235 s each on 16 vCPUs (AMD EPYC, Intel Xeon).", "rev-vdW-DF2 single point on a slab, with a search for lower electronic states, 3 runs (96 to 103 atoms): 25 to 917 s each on 16 vCPUs (AMD EPYC, Intel Xeon).", "r²SCAN+rVV10 single point on a slab, with a search for lower electronic states, 2 runs (96 to 103 atoms): 137 to 156 s each on 16 vCPUs (AMD EPYC).", "optB88-vdW single point on a slab, with a search for lower electronic states, 2 runs (96 to 103 atoms): 42 to 129 s each on 16 vCPUs (AMD EPYC, Intel Xeon).", "RPBE single point on a slab, with a search for lower electronic states, 2 runs (96 to 103 atoms): 25 to 49 s each on 16 vCPUs (AMD EPYC).", "rev-vdW-DF2 force constants of an adsorbate by finite differences in the DFT code, 2 runs (103 atoms): 416 to 1,662 s each on 16 vCPUs (AMD EPYC, Intel Xeon)."]}